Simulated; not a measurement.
{"formula": "Tl2Cu2Hf3Se8", "space_group": "C2/m", "property": "band gap", "method": {"name": "HSE06, without phonons or spin–orbit coupling, but for the values that name the coupling", "program": "dft", "known_error": "In our tests on nine compounds of Cu with an early transition metal, HSE06 was usually too wide, by 0.3 eV on average, and in two such oxides of Ag it was within 0.25."}, "notes": ["HSE06's band edges were sought on its k-mesh, at points where the ground state's bands lie at or near their edges, and where its own levels pointed to a narrower gap. So a place that symmetry doesn't fix is usually taken from those bands, and is only rough.", "The change that spin–orbit coupling makes to the gap is from HSE06 made self-consistent with it.", "Coordinates of k are in the reciprocal axes of the conventional cell."], "values": {"band_gap_eV": 1.29, "gap_type": "indirect", "valence_top_at": "Γ", "conduction_bottom_at": "zone-boundary point k = (0, 0, 0.5)", "least_direct_gap_eV": 1.38, "least_direct_gap_at": "near k = (0.42, 0, −0.21)", "band_gap_with_spin_orbit_eV": 1.22, "least_direct_gap_with_spin_orbit_eV": 1.31}, "structure": {"cell": {"a": 14.462, "b": 3.8, "c": 14.325, "beta": 113.88}, "sites": [["Tl", "4i", 0.1676, 0, 0.8009], ["Cu", "4i", 0.4586, 0, 0.8025], ["Hf", "2a", 0, 0, 0], ["Hf", "4i", 0.1562, 0, 0.3802], ["Se", "4i", 0.1448, 0, 0.1901], ["Se", "4i", 0.2003, 0, 0.5807], ["Se", "4i", 0.3906, 0, 0.041], ["Se", "4i", 0.4814, 0, 0.6452]], "relaxed_in": "r²SCAN+rVV10", "starting_structure": "a calculated one from the Materials Project"}, "ground_state": {"method": "r²SCAN+rVV10", "program": "dft", "energy_above_hull_meV_per_atom": 0, "band_gap_eV": 0.79, "band_gap_with_spin_orbit_eV": 0.75, "magnetic_order": "none"}, "notes_on_the_results": {"notes": ["At their nearest, the two edges' k-points lie 0.24 Å⁻¹ apart."]}, "run_times": {"this_property": ["HSE06 single point with band energies, 2 runs (15 atoms): 25 s (15 k-points, bands at 2 k-points) and 80 s (48 k-points, bands at 5 k-points) on 16 vCPUs (AMD EPYC).", "HSE06+SOC single point with band energies (15 atoms, 15 k-points, bands at 2 k-points): 1.7 min on 32 vCPUs (AMD EPYC).", "Together these used 81 vCPU-minutes."]}}